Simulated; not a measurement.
{"formula": "LiCuZn6", "space_group": "Pmm2", "property": "plasma frequency and Fermi velocity", "method": {"name": "r²SCAN", "program": "The DFT code and BoltzTraP2 26.3.1", "known_error": "In our tests on 28 metals, its plasma frequencies missed the measured ones by 13% in the median and were mostly too high, most of all in the magnets Fe and FeSn, at 1.7 and 2.6 times the measured."}, "notes": ["BoltzTraP2 interpolated the bands from 2079 irreducible k-points. The sums over the Fermi surface are at 300 K, without spin–orbit coupling. The plasma frequency is Drude's, unscreened. All electrons are taken to have one mean free path λ, which isn't calculated. Correlations that make electrons heavier are left out."], "structure": {"cell": {"a": 4.254, "b": 5.409, "c": 4.667}, "sites": [["Li", "1a", 0, 0, 0], ["Cu", "1d", 0.5, 0.5, 0.323], ["Zn", "1b", 0, 0.5, 0.003], ["Zn", "1c", 0.5, 0, 0.3415], ["Zn", "2g", 0, 0.2549, 0.5005], ["Zn", "2h", 0.5, 0.2531, 0.8377]], "relaxed_in": "r²SCAN", "starting_structure": "a calculated one from the Open Quantum Materials Database"}, "values": {"plasma_frequency_eV": 7.81, "rms_fermi_velocity_1e5_m_per_s": 12.1, "resistivity_times_mean_free_path_1e-16_ohm_m2": 10.1, "lowest_plasma_frequency_eV": 7.59, "highest_plasma_frequency_eV": 8.22, "resistivity_times_mean_free_path_along_best_axis_1e-16_ohm_m2": 9.31, "resistivity_times_mean_free_path_along_worst_axis_1e-16_ohm_m2": 10.7}, "ground_state": {"method": "r²SCAN", "program": "dft", "energy_above_hull_meV_per_atom": 16, "magnetic_order": "none"}, "notes_on_the_results": {"notes": ["The plasma frequency is 8.22 eV along a, 7.60 along b and 7.59 along c, with a root mean square of 7.81. On their own k-mesh, these sums have 0.21 states per eV and atom at the Fermi level.", "The resistivity times λ is 9.31 × 10⁻¹⁶ Ω m² along a, 10.5 along c and 10.7 along b, with a harmonic mean of 10.1."]}, "run_times": {"this_property": ["r²SCAN single point with band energies (8 atoms, 420 k-points, bands at 128 k-points): 27 s on 4 vCPUs (Intel Xeon).", "r²SCAN single point with band energies, 6 runs (8 atoms, 420 k-points): from 14 s (bands at 784 k-points) to 25 s (bands at 320 k-points) on 16 vCPUs, summing to 1.9 min.", "BoltzTraP2, band interpolation and Boltzmann transport, 4 runs (8 atoms, 4 bands): from 10 s (128 irreducible k-points) to 38 s (2,079 irreducible k-points) on 4 vCPUs (AMD EPYC), summing to 75 s.", "Together these used 37 vCPU-minutes."]}}